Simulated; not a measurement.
{"formula": "Cu2HgSnSe2S2", "space_group": "C2", "property": "dielectric response", "method": {"name": "r²SCAN perturbation theory, at 0 K", "program": "dft", "known_error": "In our tests against measurements, in r²SCAN, electronic permittivities were typically 5% off (81 crystals)."}, "notes": ["HSE06, or a U, can also open a gap in a crystal that is really a metal, and an insulator's response then doesn't apply to it.", "The remaining notes are on the crystal's structure and ground state.", "The ground state's two gaps alone don't show whether spin–orbit coupling has inverted the bands.", "r²SCAN puts Cu's and Ag's filled d levels too high, so such a compound's gap is typically 0.6 to 1.1 eV too narrow, and can close."], "values": {"static_permittivity": null, "electronic_permittivity": null, "ionic_permittivity": null, "refractive_index": null, "principal_refractive_indices": null, "birefringence": null, "reflectance_below_the_gap": null, "electronic_polarisability_Å3_per_formula_unit": null, "static_permittivity_tensor": null, "electronic_permittivity_tensor": null, "born_charges_e": null, "infrared_active_frequencies_cm-1": null, "permittivity_that_each_adds": null, "other_optical_frequencies_cm-1": null, "highest_polar_longitudinal_frequency_cm-1": null}, "structure": {"cell": {"a": 12.547, "b": 5.716, "c": 5.73, "beta": 116.69}, "sites": [["Cu", "4c", 0.2502, 0, 0.2793], ["Hg", "2a", 0, 0.4961, 0], ["Sn", "2b", 0, 0.0124, 0.5], ["Se", "4c", 0.1445, 0.7621, 0.8853], ["S", "4c", 0.1389, 0.2444, 0.3974]], "relaxed_in": "r²SCAN", "starting_structure": "a calculated one from the Open Quantum Materials Database"}, "ground_state": {"method": "r²SCAN", "program": "dft", "energy_above_hull_meV_per_atom": 20, "magnetic_order": "none"}, "notes_on_the_results": {"notes": ["No permittivity is given. In r²SCAN the crystal has no gap, so it screens a steady field completely.", "The crystal has no gap in r²SCAN, and a separate run found one of 0.51 eV in HSE06. Band gap in HSE06, with spin–orbit coupling: 0.48 eV, against 0.51 eV without it."]}}